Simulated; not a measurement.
{"formula": "Y12Co6Bi", "space_group": "Im-3", "property": "Bader charges", "method": {"name": "r²SCAN, with Bader's analysis of the density", "program": "our DFT code", "known_error": "In our tests on over 100 crystals, our DFT code's and VASP's mean charges of an element differed by 0.01 e in the median, and by about 0.3 e at most, in perchlorates, where our DFT code's match a calculation with all the electrons."}, "notes": ["A Bader charge is not an oxidation state: in a salt it's usually smaller, and in an alloy it also counts how the atoms share the space.", "Our own script averages the atoms' charges, and gives any maximum of the density on a bond between two like atoms of a non-metal or metalloid to those atoms.", "Electrons between the atoms, as in an electride, count as an atom's unless the density has a maximum there.", "The values leave out spin–orbit coupling.", "The remaining notes are on the crystal's structure and ground state.", "r²SCAN puts the magnetic metals Cr, Fe and Co too low in energy beside many of their compounds, so one that has been made can seem unstable, most of all where that element is among its competing phases.", "r²SCAN can give a metal moments that are too large, or that the real one lacks, and can choose the wrong order."], "structure": {"cell": {"a": 9.759}, "sites": [["Y", "24g", 0, 0.195, 0.3049], ["Co", "12e", 0.1106, 0, 0.5], ["Bi", "2a", 0, 0, 0]], "relaxed_in": "r²SCAN", "starting_structure": "a calculated one from the Alexandria database"}, "values": {"mean_charges_e": {"Y": 1.24, "Co": -1.9, "Bi": -2.04}, "mean_basin_volumes_Å3": {"Y": 20.2, "Co": 26.5, "Bi": 48.3}, "electrons_outside_the_atoms_per_formula_unit": 1.43}, "ground_state": {"method": "r²SCAN", "program": "our DFT code", "energy_above_hull_meV_per_atom": 13, "magnetic_order": "ferrimagnetic"}, "notes_on_the_results": {"notes": ["The density has maxima away from the nuclei, whose 1.43 electrons per formula unit belong to no atom.", "The basins leave out 3% of the cell, where the density is under 0.001 electrons per bohr³ or belongs to no atom."]}, "run_times": {"this_property": ["Our DFT code, r²SCAN single point with Bader charges (19 atoms, 6×6×6 k-mesh, spin-polarised): 52 s on 16 vCPUs (AMD EPYC)."]}}